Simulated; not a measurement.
{"fragment": "CH3Cl", "formula": "CH3Cl", "face": "Ni₂Al₃(10-11)", "about": "Part of a network of reactions for the thermal atomic layer deposition of Ni2Al3 on itself. The slab was cut from the crystal at rev-vdW-DF2's lattice (a = 4.023, c = 4.895 Å), and is 8.5 Å thick, with its lowest 56% of atoms held and Al outermost. In rev-vdW-DF2 it had the lowest surface energy of 27 endings of 9 low-index faces that aren't polar, each in its smallest cell, at chemical potentials midway between those of the film's equilibria with its two neighbouring solids. In rev-vdW-DF2's tests of this slab with Cl, CO and an adatom, a finer k-mesh than the energies' moved an energy of adsorption by up to 0.01 eV (0.9%), a wider cell (where the site was the same) by 0.01 eV (0.9%), and more held layers by 0.04 eV (2.9%), where the percentages are of those energies' mean size.", "method": "Plane-wave PAW DFT. rev-vdW-DF2 made the structures and vibrations, from starts that learned potentials proposed, and r²SCAN+rVV10, optB88-vdW and RPBE are single points on those structures. optB88-vdW is close kin to rev-vdW-DF2, so their agreement shows little, and RPBE has no dispersion, so it binds large fragments too weakly. A star marks what is adsorbed. Each fragment is alone in its cell on a clean face, where a film that grows is crowded and rough. Energies are electronic, with no zero-point energy unless they say so. The slab is Al60Ni30, with its lowest 50 atoms held, in a cell of 1.21 nm² by 25 Å, with a dipole correction. Its k-mesh is 2×2 shifted for structures and 3×3 for energies, which are extrapolated from a Gaussian smearing of 0.2 eV. Each energy had a search for lower electronic states. rev-vdW-DF2's also tested for a magnet, and the other methods have spin only where it found one. Free molecules and solids were relaxed in rev-vdW-DF2 too, in cells and meshes of their own, and each method has one cutoff for them and the slab. Atoms count as bonded within 1.22 times the sum of their covalent radii plus 0.1 Å, and hollows of different stacking aren't told apart. Wavenumbers are with the slab held still, so by the reduced mass the stretch of a bond to one of its atoms is too low, by up to about half where that atom is much the lighter.", "search": "The learned potential PET-MAD relaxed 40 starts, which were made by docking it at random sites. It then tried 16 changes to the lowest. Another learned potential relaxed 96 more starts. DFT relaxed 5 of the proposed structures.", "known_errors": ["Against 9 binding energies of H, O and small molecules on Ru, Rh and Ir, derived from measurements, the mean absolute error was 0.33 eV (29% of the mean size) in rev-vdW-DF2, 0.49 (43%) in r²SCAN+rVV10, 0.33 (29%) in optB88-vdW and 0.29 (25%) in RPBE. In rev-vdW-DF2, all of them were too strong. RPBE's error is mostly that of NH₃ and two alkanes, which it binds too weakly or not at all. In rev-vdW-DF2, 7 differences between them of over 0.2 eV (0.61 on average) were 25% off, and 100% had the right sign. So rev-vdW-DF2 missed our pass mark (0.2 eV and 25%, with differences under 50% off and 85% right in sign). Trends between faces are barely tested. No measured case had a halogen, a precursor or a large ligand, or was on Mo or a compound.", "A random 75 early fragments were searched again, about three times as hard and from another seed. In rev-vdW-DF2 that found a state over 0.1 eV lower (3% of a mean formation energy) in 6 of them, by at most 0.8 eV. The larger ones among them had had about 50 to 65 starts on PET-MAD, where later ones have 112."], "adsorption_energy_eV": {"reaction": "CH3Cl(g) → CH3Cl*", "rev-vdW-DF2": -0.45, "r²SCAN+rVV10": -0.49, "optB88-vdW": -0.48, "RPBE": -0.03, "range": "0.46 eV, 127% of their mean size (0.04 eV without RPBE)", "signs": "too near zero to tell"}, "formation_energy_eV": {"reaction": "CH4(g) + HCl(g) → CH3Cl* + H2(g)", "rev-vdW-DF2": 0.39, "r²SCAN+rVV10": 0.45, "optB88-vdW": 0.34, "RPBE": 0.91, "range": "0.57 eV, 109% of their mean size (0.11 eV without RPBE)", "signs": "agree"}, "desorption": {"about": "Whole, by detailed balance with an ideal gas, assuming that every collision sticks with no barrier, on 15 sites a nm². It may react sooner. The adsorbate's atoms vibrate harmonically on a rigid slab, with imaginary modes and those under 50 cm⁻¹ raised to that, which understates the entropy of what is loosely bound.", "°C": [200, 300, 400], "rev-vdW-DF2_zero_point_change_on_adsorbing_eV": 0.02, "free_energy_of_adsorption_at_10_Pa_eV": {"rev-vdW-DF2": [0.59, 0.8, 1.0], "r²SCAN+rVV10": [0.55, 0.76, 0.96], "optB88-vdW": [0.56, 0.77, 0.97]}, "log10_rate_constant_per_s": {"rev-vdW-DF2": [10.4, 11.0, 11.4], "r²SCAN+rVV10": [10.0, 10.7, 11.2], "optB88-vdW": [10.1, 10.8, 11.2], "range": [0.4, 0.3, 0.2]}, "unbound_at_this_structure_or_too_weakly_bound_for_a_rate_in": ["RPBE"]}, "in_rev-vdW-DF2": {"bonded": "Cl to 1 Al", "bonds_to_the_slab_Å": {"Cl5–Al(s)": [2.65]}, "own_bonds_Å": {"C1–H2": 1.09, "C1–H3": 1.09, "C1–H4": 1.09, "C1–Cl5": 1.81}, "bader_charge_e": -0.1, "bader_charges_e": {"C1": 0.1, "H2": 0.06, "H3": 0.06, "H4": 0.06, "Cl5": -0.38}, "work_function_eV": {"clean": 3.87, "with_it": 3.29}, "largest_move_of_a_slab_atom_Å": 0.11, "wavenumbers_cm-1": "27 50 53 83 92 140 634 985 990 1313 1406 1411 2968 3074 3089", "poses_and_their_eV_above_it_on_the_structures_mesh": [["Cl to 1 Al", 0.0], ["Cl to 1 Al", 0.04]], "structure_Å": "C1 0.00 0.00 3.49; H2 0.51 -0.92 3.19; H3 0.12 0.22 4.55; H4 -1.05 -0.03 3.19; Cl5 0.79 1.36 2.58; Al(s) 0.43 0.77 0.02"}, "run_times": ["a search for a fragment's poses with the learned potential PET-MAD (95 atoms): 208 s on 16 vCPUs (Intel Xeon).", "relaxations with a learned potential, and not DFT (95 atoms): 16 s on one shared H100.", "rev-vdW-DF2 relaxation of a slab, 6 runs (90 to 95 atoms): 31 to 307 s each on 16 vCPUs (AMD EPYC, Intel Xeon).", "rev-vdW-DF2 single point on a slab, with a search for lower electronic states, 3 runs (90 to 95 atoms): 43 to 697 s each on 16 vCPUs (Intel Xeon).", "r²SCAN+rVV10 single point on a slab, with a search for lower electronic states, 2 runs (90 to 95 atoms): 114 to 135 s each on 16 vCPUs (AMD EPYC).", "optB88-vdW single point on a slab, with a search for lower electronic states, 2 runs (90 to 95 atoms): 32 to 103 s each on 16 vCPUs (AMD EPYC, Intel Xeon).", "RPBE single point on a slab, with a search for lower electronic states, 2 runs (90 to 95 atoms): 42 to 77 s each on 16 vCPUs (AMD EPYC, Intel Xeon).", "rev-vdW-DF2 force constants of an adsorbate by finite differences in the DFT code (95 atoms): 847 s on 16 vCPUs (Intel Xeon)."]}